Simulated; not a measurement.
{"formula": "Ca2Rh3Bi", "space_group": "R-3m", "property": "Bader charges", "method": {"name": "r²SCAN, with Bader's analysis of the density", "program": "our DFT code", "known_error": "In our tests on over 100 crystals, our DFT code's and VASP's mean charges of an element differed by 0.01 e in the median, and by about 0.3 e at most, in perchlorates, where our DFT code's match a calculation with all the electrons."}, "notes": ["A Bader charge is not an oxidation state: in a salt it's usually smaller, and in an alloy it also counts how the atoms share the space.", "Our own script averages the atoms' charges, and gives any maximum of the density on a bond between two like atoms of a non-metal or metalloid to those atoms.", "Electrons between the atoms, as in an electride, count as an atom's unless the density has a maximum there.", "The values leave out spin–orbit coupling."], "values": {"mean_charges_e": {"Ca": 1.35, "Rh": -0.84, "Bi": -0.17}, "mean_basin_volumes_Å3": {"Ca": 13.6, "Rh": 22.5, "Bi": 24.0}}, "structure": {"cell": {"a": 5.653, "c": 12.87}, "sites": [["Ca", "6c", 0, 0, 0.3755], ["Rh", "9d", 0.5, 0, 0.5], ["Bi", "3a", 0, 0, 0]], "relaxed_in": "r²SCAN", "starting_structure": "a calculated one from the Alexandria database"}, "ground_state": {"method": "r²SCAN", "program": "our DFT code", "energy_above_hull_meV_per_atom": 61, "magnetic_order": "none"}, "run_times": {"this_property": ["Our DFT code, r²SCAN single point with Bader charges (6 atoms, 9×9×9 k-mesh): 15 s on 4 vCPUs (AMD EPYC)."]}}